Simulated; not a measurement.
{"formula": "Na2S2O3", "space_group": "P2_1/c", "property": "point defect", "of": {"defect": "S vacancy", "site": ["S", "4e", 0.2883, 0.1047, 0.4753]}, "method": {"name": "HSE06 supercell at one k-point, with the atoms held where r²SCAN left them after a search in PBEsol, and corrected for its size", "program": "VASP 6.6.1, with our DFT code for the band gap and the permittivities, and pydefect 0.10.1 for the correction", "known_error": "Seven anion vacancies' levels were 0.5 eV from measured ones on average."}, "notes": ["Only the nearest neighbours are listed, so longer bonds may be left out.", "The remaining notes are on the crystal's structure and ground state.", "The gap in r²SCAN is typically 20 to 30% too narrow, by our tests."], "caution": "Some of these results are doubtful; see the notes after them.", "values": {"host_band_gap_eV": 5.68, "stable_charges": [1, 0, -2], "further_charges_may_be_stable": true, "transition_levels": [{"charges": "+1/0", "above_valence_band_eV": 0.87, "below_conduction_band_eV": 4.81}, {"charges": "0/-2", "above_valence_band_eV": 4.47, "below_conduction_band_eV": 1.21}]}, "structure": {"cell": {"a": 8.48, "b": 8.077, "c": 6.4, "beta": 96.81}, "sites": [["Na", "4e", 0.0464, 0.1967, 0.1236], ["Na", "4e", 0.4177, 0.6261, 0.7046], ["S", "4e", 0.2331, 0.5479, 0.2044], ["S", "4e", 0.2883, 0.1047, 0.4753], ["O", "4e", 0.1182, 0.0372, 0.824], ["O", "4e", 0.1634, 0.7041, 0.1163], ["O", "4e", 0.3834, 0.5857, 0.3394]], "relaxed_in": "r²SCAN", "starting_structure": "a measured one from the Crystallography Open Database"}, "ground_state": {"method": "r²SCAN", "program": "our DFT code", "energy_above_hull_meV_per_atom": 44, "magnetic_order": "none"}, "notes_on_the_results": {"notes": ["Charges from +2 to −2 were calculated, in a supercell of 56 atoms whose images lie 10.0 Å apart. There, at one mean-value k-point, away from Γ, VASP relaxed ten defect structures with PBEsol, and then, with r²SCAN, the best at each charge that the defect held. A relaxation stops, often at its first step in the second functional, once it is predicted to gain under 4 meV more in the first or 8 meV in the second, and that gain is counted. One that runs out of steps may have up to 50 meV left. The size correction (after Kumagai and Oba) uses a static permittivity of 5.3 to 6.7 by axis. Of two sites it is on the one that is lowest at a charge of 0, by 0.01 eV in PBEsol. Its other charges were started only there, and on another site its levels may differ.", "VASP then ran HSE06 on four of the defect's structures and on the perfect cell, with the atoms held. Those are the states that were stable in r²SCAN or might become so, and the hybrid hasn't tested any other charge. The valence-band top is the perfect cell's highest level, moved by r²SCAN's step from its k-point to the true top, and the gap of 5.7 eV is HSE06's by our DFT code.", "As the Fermi level rises through the gap, the defect's charge goes from +1 to 0, then −2. (+1/0) lies 0.87 eV above the valence-band top and 4.81 eV below the conduction-band bottom. (0/−2) lies 4.47 eV above the valence-band top and 1.21 eV below the conduction-band bottom. It takes more than one electron at once, but there the charge −1 lies 0.08 eV higher, so near that a negative U isn't shown.", "Counting from the valence-band top, the study from r²SCAN's energies, in the same gap, has (+1/0) at 0.92 eV; (0/−1) at 4.32 eV; (−1/−2) at 4.39 eV.", "At a charge of 0, its nearest S (at first 2.01 Å away) moves about 0.2 Å inwards. At a charge of +1, with one unpaired electron and 99% of the atoms' spin on one S and three O, its nearest S (at first 2.01 Å away) moves about 0.05 Å outwards. At a charge of −2, one S atom nearby moves 1.0 Å towards the site, and then has 5 Na at 2.62 to 2.80 Å and 1 O at 3.06 Å, while one other S atom moves 0.5 Å towards the site.", "In the study in r²SCAN, the last hole at a charge of +1 is bound hardly more deeply, if at all, than one that traps itself in the perfect crystal, which gains 1.03 eV with its self-interaction avoided. So it may belong or pass to the host, and that charge may not be stable. In the study in r²SCAN, the last electron at a charge of −2 is bound hardly more deeply, if at all, than one that traps itself in the perfect crystal, which gains 2.16 eV with its self-interaction avoided. So it may belong or pass to the host, and that charge may not be stable. HSE06 often makes so wide a gap too narrow, by a few tenths of an eV or, in the widest, by over 2 eV, so levels may lie further from one edge or both than is given, and one just inside the true gap may be missed."]}, "run_times": {"this_property": ["Our DFT code, r²SCAN single point (28 atoms, 24 k-points): 21 s on 4 vCPUs (Intel Xeon).", "Our DFT code, HSE06 single point with band energies (28 atoms, 12 k-points, bands at 2 k-points): 82 s on 16 vCPUs (Intel Xeon).", "Our DFT code, r²SCAN single point with band energies (28 atoms, 54 k-points, bands at 4 k-points): 9 s on 16 vCPUs (Intel Xeon).", "Our DFT code, r²SCAN DFPT Γ-point phonons, permittivity and Born charges with their ground state (28 atoms, 24 k-points, further k-points of its own for the field's response): 1.9 min on 16 vCPUs (Intel Xeon).", "pydefect, finite-size charge corrections, 14 runs: 1 to 4 s each on 4 vCPUs, summing to 36 s.", "Its runs, timed or not, include those on the perfect crystal, and the semilocal search for the defect's structures."]}}